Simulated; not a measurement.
{"formula": "Hf", "space_group": "P6/mmm", "property": "vacancy", "of": {"defect": "Hf vacancy", "site": ["Hf", "2d", "1/3", "2/3", 0.5], "charge": 0}, "method": {"name": "r²SCAN supercell, relaxed in a fixed cell", "program": "dft", "known_error": "In 25 pure metals the vacancy's energy was 0.3 eV from the measured one on average and up to 1.1 eV off; no alloy or metallic compound was checked, and of magnetic compounds only two oxides, whose O vacancies were 0.3 and 0.9 eV too high."}, "notes": ["It is in a supercell of 48 atoms that repeats every 9.9 Å.", "Its cell was run without spin, so no moment was looked for.", "An element's sites are numbered in the order in which the structure lists them.", "The values leave out spin–orbit coupling."], "values": {"formation_energy_with_its_atom_put_in_its_element_eV": 1.55, "the_same_with_no_atom_moved_eV": 2.33, "formation_energy_with_its_atom_put_in_this_form_of_it_eV": 1.58, "element_as": "hcp Hf (space group P6_3/mmc)", "change_of_net_moment_muB": null}, "measured": ["Measured on Hf (α (hcp), P63/mmc): vacancy formation energy 2.45 eV."], "structure": {"cell": {"a": 4.974, "c": 3.089}, "sites": [["Hf", "1a", 0, 0, 0], ["Hf", "2d", "1/3", "2/3", 0.5]], "relaxed_in": "r²SCAN", "starting_structure": "a calculated one from the Open Quantum Materials Database"}, "ground_state": {"method": "r²SCAN", "program": "dft", "energy_above_hull_meV_per_atom": 34, "magnetic_order": "none"}, "notes_on_the_results": {"notes": ["Of the sites that DFT relaxed, the cheapest is Hf2.", "Relaxing moves the nearest atoms: 11 Hf by between 1.55 Å inwards and 0.14 Å outwards. The distances that shorten by 0.4 Å or more, to under 3.6 Å, are 3 Hf–Hf from 4.22 to 3.07 Å.", "A learned potential (PET-OMat) gave DFT its first guess. It also pushed the atoms around this vacancy to look for other minima, and the lowest that it reached in that way led DFT to the form that counts. Such a search can miss a still lower one. Also relaxed: Hf2 from its first guess, 0.20 eV higher (its largest move is Hf's 0.60 Å). That comparison is only on the relaxation's coarser k-points. A further site was relaxed only with that potential, which puts Hf1 higher, though it can misrank them.", "The remaining notes are on the crystal's structure and ground state.", "Another structure of this formula, a measured one (COD 1539076) in space group P6_3/mmc, lies 34 meV per atom below the crystal."]}, "run_times": {"this_property": ["The learned potential PET-OMat, relaxations of a supercell with a vacancy (47 atoms, 2 defect positions): 34 s on 16 vCPUs (AMD EPYC).", "r²SCAN relaxation in a fixed cell, 4 runs (3×3×3 k-mesh): from 92 s (47 atoms, 5 steps) to 3.0 min (47 atoms, 8 steps) on 16 vCPUs (AMD EPYC), summing to 9.6 min.", "r²SCAN single point, 2 runs (3 atoms): 9 s (432 k-points) and 15 s (2,880 k-points) on 4 vCPUs (AMD EPYC).", "r²SCAN single point, 2 runs (47 atoms): 57 s (3×3×3 k-mesh) and 3.7 min (180 k-points) on 16 vCPUs (AMD EPYC).", "Together these used 4.0 vCPU-hours.", "Its runs, timed or not, include those on the perfect crystal, but not any shared ones behind its element's energy."]}}